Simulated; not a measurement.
{"formula": "KTbGeS4", "space_group": "P2_1", "property": "refractive index and optical absorption", "method": {"name": "r²SCAN+rVV10 by independent particles, moved to HSE06's gap, without excitons, local fields, phonons or spin–orbit coupling", "program": "our DFT code"}, "notes": ["The 4f electrons of Tb are held in the core, so every transition from or to them is missing, and the real crystal can absorb light below these onsets.", "The onsets share the error of HSE06's gap. In our tests on six semiconductors with 4f electrons in the core, HSE06's gap was narrower than the measured one, mostly an edge of absorption, by 0.35 eV on average and by up to 0.6.", "The remaining notes are on the crystal's structure and ground state.", "Tb is calculated as trivalent, with its 4f electrons held in the core, so their moment and levels are left out. Its PAW file is pslibrary's, regenerated with an added f projector that was set by agreement with VASP.", "The gap in r²SCAN+rVV10 is usually too narrow, but the 4f levels that are left out, above all Pr's and Tb's, can really lie inside a wide gap, and make the real one narrower still."], "values": {"refractive_index_at_long_wavelengths": 2.21, "electronic_permittivity": 4.88, "refractive_index_at_589_nm": 2.3, "refractive_index_at_589_nm_by_polarisation": {"nearly perpendicular to the ab plane": 2.24, "along b": 2.3, "at 4° from a": 2.36}, "birefringence_at_long_wavelengths": 0.103, "birefringence_at_589_nm": 0.125, "abbe_number": 18, "onset_of_direct_absorption_at_1_per_μm_eV": 3.67, "onset_above_band_gap_eV": 0.25, "onset_of_direct_absorption_at_10_per_μm_eV": 4.23, "direct_absorption_at_589_nm_per_μm": 0, "efficiency_of_an_ideal_solar_cell_0.5_μm_thick_by_direct_absorption_percent": 0.7}, "structure": {"cell": {"a": 6.466, "b": 6.64, "c": 8.518, "beta": 107.81}, "sites": [["K", "2a", 0.2389, 0, 0.4374], ["Tb", "2a", 0.2707, 0.0145, 0.9478], ["Ge", "2a", 0.2782, 0.4805, 0.1781], ["S", "2a", 0.0682, 0.4172, 0.9247], ["S", "2a", 0.0769, 0.478, 0.3415], ["S", "2a", 0.4714, 0.7413, 0.7767], ["S", "2a", 0.4854, 0.7517, 0.2067]], "relaxed_in": "r²SCAN+rVV10", "starting_structure": "a measured one from the Crystallography Open Database"}, "ground_state": {"method": "r²SCAN+rVV10", "program": "our DFT code", "energy_above_hull_meV_per_atom": 0, "magnetic_order_without_4f_moments": "none"}, "notes_on_the_results": {"notes": ["Every transition is moved up by 0.66 eV, which makes the least direct gap 3.53 eV, as in HSE06. The band gap in HSE06 is 3.43 eV, and without phonons nothing is absorbed between the two.", "The transition across r²SCAN+rVV10's least direct gap, at Γ, is weak: its Kane energy 2|p|²/m is 0.08 eV, as a mean over polarisations. The first transition at that point whose mean Kane energy is 1 eV or more lies 0.53 eV higher.", "Some polarisation reaches 1 per μm at 3.58 eV, and at 3.81 eV all of them do, a spread of 0.23 eV. The first polarisation lies perpendicular to the bc plane and the last at 31° from c, 58° apart.", "Up to 11 eV, the mean ε₂, smoothed, has a peak of 9.7 at 7.4 eV."], "on_the_method": {"known_error": "We have no test with 4f electrons held in the core, and in our tests on 54 other crystals with direct gaps over 1.2 eV, it missed the refractive index measured below the gap by 3% on average."}}, "run_times": {"this_property": ["Our DFT code, HSE06 single point with band energies (14 atoms, 30 k-points, bands at 7 k-points): 2.2 min on 16 vCPUs (AMD EPYC).", "Our DFT code, r²SCAN+rVV10 single point with independent-particle optics, 2 runs (14 atoms, 60 k-points): 36 s (1 k-point for the optics, 39 empty bands) and 6.7 min (74 empty bands) on 4 vCPUs (AMD EPYC).", "Together these used 65 vCPU-minutes."]}}